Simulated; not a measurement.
{"formula": "NaEuHgSb", "space_group": "F-43m", "property": "Mössbauer parameters", "of": {"nucleus": "121Sb"}, "method": {"name": "r²SCAN+rVV10", "program": "dft", "known_error": "In our tests its isomer shifts missed 16 measured ones by 0.5 mm/s on average, and its quadrupole couplings missed 83 measured ones of various elements, three of them Sb's, by 10% in the median."}, "notes": ["The parameters are for atoms at rest. Velocities are for the γ ray of 37.13 keV.", "The hyperfine field rests on the calculated magnetic order, leaves out its orbital and dipolar parts, and isn't given as a value. At Sb in Pd₂MnSb it was 15% too large (Phys. Rev. C 13, OSTI 7362589).", "The isomer shift is against InSb, from the density at the nucleus by a straight line that is fitted to the measured shifts of 16 sites. In our tests that line put InSb itself at +0.47 mm/s, and not at zero. How well it ranks similar crystals hasn't been tested.", "The values leave out spin–orbit coupling.", "The remaining notes are on the crystal's structure and ground state.", "r²SCAN can make the volume of a compound of divalent Eu 5% too small.", "r²SCAN puts europium's filled 4f states too high, so the real gap may be much wider than r²SCAN's.", "The ground state's two gaps alone don't show whether spin–orbit coupling has inverted the bands.", "With spin–orbit coupling a gap in r²SCAN+rVV10 is usually too narrow, unless the bands are inverted, so it needn't be nearer the real one than the gap without.", "r²SCAN+rVV10 can choose the wrong magnetic order, or give one to a crystal that really has none."], "structure": {"cell": {"a": 7.61}, "sites": [["Na", "4a", 0, 0, 0], ["Eu", "4b", 0.5, 0.5, 0.5], ["Hg", "4c", 0.25, 0.25, 0.25], ["Sb", "4d", 0.75, 0.75, 0.75]], "relaxed_in": "r²SCAN+rVV10", "starting_structure": "a calculated one from the Open Quantum Materials Database"}, "values": {"sites": {"Sb": {"isomer_shift_mm_per_s": 0.59, "quadrupole_coupling_mm_per_s": 0, "contact_hyperfine_field_T": null}}}, "ground_state": {"method": "r²SCAN+rVV10", "program": "dft", "energy_above_hull_meV_per_atom": 0, "magnetic_order": "ferromagnetic"}, "notes_on_the_results": {"notes": ["At Sb the calculation gives a contact hyperfine field of −7.5 T, counted as positive along the crystal's net spin moment.", "By Löwdin's projections, Sb's valence shell holds 1.58 s and 4.11 p electrons. These counts move charge from anions to cations, so they compare only between sites with like neighbours, and to about 0.03 electron. In a few test crystals an s electron was worth about −19 mm/s of shift, and a p electron +1."]}, "run_times": {"this_property": ["r²SCAN+rVV10 single point with electric field gradients (4 atoms, 432 k-points, spin-polarised): 25 s on 4 vCPUs (Intel Xeon).", "r²SCAN+rVV10 single point (4 atoms, 432 k-points, spin-polarised): 23 s on 4 vCPUs (Intel Xeon).", "Together these used 3.2 vCPU-minutes."]}}